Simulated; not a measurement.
{"formula": "TiNb3N4", "space_group": "Pm-3m", "property": "phonon-limited electrical resistivity", "method": {"name": "An attempt at harmonic phonons and their coupling to the electrons by linear response in r²SCAN, without spin–orbit coupling", "program": "dft", "known_error": "In our tests, several metals that have been made had an imaginary phonon in PBEsol, and of the 48 that didn't, three had one in r²SCAN."}, "values": {"resistivity_300K_microohm_cm": null}, "structure": {"cell": {"a": 4.373}, "sites": [["Ti", "1a", 0, 0, 0], ["Nb", "3c", 0, 0.5, 0.5], ["N", "1b", 0.5, 0.5, 0.5], ["N", "3d", 0.5, 0, 0]], "relaxed_in": "r²SCAN", "starting_structure": "an ordered model of a disordered alloy, made by putting other elements into a structure from the Materials Project or the Crystallography Open Database and relaxing it with the learned potential PET-OMat"}, "ground_state": {"method": "r²SCAN", "program": "dft", "energy_above_hull_meV_per_atom": 178, "magnetic_order": "none"}, "notes_on_the_results": {"notes": ["No value is given. In r²SCAN it has an imaginary harmonic phonon, of 27.5i meV at Γ. The crystal may distort, or be held by its atoms' own motion, or the functional may be wrong. Over the three modes of that frequency, N has 60% of the atoms' mean square displacement and Nb 36%. Of the mean square motion between N and its nearest neighbours (Nb and Ti), 1% is along the bonds and the rest across them. The run stops at the first phonon past about 2.5i meV, so any that it hadn't reached may be more strongly imaginary."]}, "run_times": {"this_property": ["r²SCAN single point, 2 runs (8 atoms): 4 s (108 k-points) and 9 s (11×11×11 k-mesh) on 4 vCPUs (AMD EPYC).", "r²SCAN relaxation (8 atoms, 500 k-points, 4 steps): 8 s on 4 vCPUs (AMD EPYC).", "r²SCAN DFPT electron–phonon coupling with its ground state, Boltzmann resistivity and Eliashberg equations, stopped early after an imaginary phonon (8 atoms, 9×9×9 k-mesh, 3×3×3 q-mesh): 88 s on 60 vCPUs (AMD EPYC).", "Together these used 89 vCPU-minutes."]}}